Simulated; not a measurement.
{"formula": "Pd(IO3)2", "space_group": "Pbca", "property": "point defect", "of": {"defect": "interstitial H"}, "method": {"name": "HSE06 supercell at one k-point, with the atoms held where r²SCAN+rVV10 left them after a search in PBEsol, and corrected for its size", "program": "VASP 6.6.1, with our DFT code for the band gap and the permittivities, and pydefect 0.10.1 for the correction"}, "notes": ["Charges from +1 to −1 were calculated, in a supercell of 144 atoms whose images lie 11.9 Å apart. There, at one mean-value k-point, away from Γ, VASP relaxed twelve defect structures with PBEsol, and then, with r²SCAN+rVV10, the best at each charge that the defect held. A relaxation stops, often at its first step in the second functional, once it is predicted to gain under 4 meV more in the first or 8 meV in the second, and that gain is counted. One that runs out of steps may have up to 50 meV left. The size correction (after Kumagai and Oba) uses a static permittivity of 8.5 to 9.7 by axis.", "Only its likeliest places were calculated, so a lower one may have been missed. Only the nearest neighbours are listed, so longer bonds may be left out.", "In such a compound of Pd, HSE06's gap may be too wide as well as too narrow, and the levels' depths err with it.", "The remaining notes are on the crystal's structure and ground state.", "In our tests on compounds of Rh, Ir, Pd, Pt or Au with oxygen or a halogen, the gap in r²SCAN+rVV10 was typically 30 to 50% narrower than HSE06's, which may itself be too wide."], "caution": "Some of these results are doubtful; see the notes after them.", "structure": {"cell": {"a": 5.858, "b": 5.947, "c": 14.876}, "sites": [["Pd", "4a", 0, 0, 0], ["I", "8c", 0.0355, 0.076, 0.3482], ["O", "8c", 0.1178, 0.6764, 0.6054], ["O", "8c", 0.1849, -0.0138, 0.4495], ["O", "8c", 0.2429, 0.7216, 0.2853]], "relaxed_in": "r²SCAN+rVV10", "starting_structure": "a measured one from the Crystallography Open Database"}, "values": {"host_band_gap_eV": 2.85, "stable_charges": [1, -1], "transition_levels": [{"charges": "+1/-1", "above_valence_band_eV": 2.0, "below_conduction_band_eV": 0.86}]}, "ground_state": {"method": "r²SCAN+rVV10", "program": "our DFT code", "energy_above_hull_meV_per_atom": 7, "magnetic_order": "none"}, "notes_on_the_results": {"notes": ["VASP then ran HSE06 on three of the defect's structures and on the perfect cell, with the atoms held. Those are the states that were stable in r²SCAN or might become so, and the hybrid hasn't tested any other charge. The valence-band top is the perfect cell's highest level, moved by r²SCAN's step from its k-point to the true top, and the gap of 2.9 eV is HSE06's by our DFT code. These values leave out spin–orbit coupling, which narrows the ground state's gap by 0.04 eV.", "As the Fermi level rises through the gap, the defect's charge goes from +1 to −1. (+1/−1) lies 2.00 eV above the valence-band top and 0.86 eV below the conduction-band bottom. It takes more than one electron at once (negative U), and there the charge 0 lies 0.36 eV higher.", "Counting from the valence-band top, the study from r²SCAN+rVV10's energies, in the same gap, has (+1/−1) at 1.91 eV.", "At a charge of +1, it has 1 O at 1.09 Å. At a charge of −1, it has 1 O at 0.98 Å, and one O atom has moved 0.9 Å towards it.", "At a charge of −1, HSE06 leaves a force of 0.9 eV/Å, net of any in the perfect cell, on an atom, so that state might gain up to some tenths of an eV by relaxing."], "on_the_method": {"known_error": "This sort of defect wasn't checked systematically, but donors' levels deeper than 0.1 eV were 0.3 eV from measured ones on average, and anion vacancies' 0.5 eV."}}, "run_times": {"this_property": ["Our DFT code, r²SCAN single point (36 atoms, 18 k-points): 19 s on 4 vCPUs (AMD EPYC).", "Our DFT code, r²SCAN single point (36 atoms, 80 k-points): 33 s on 16 vCPUs (Intel Xeon).", "Our DFT code, r²SCAN single point with band energies, 3 runs (36 atoms, 18 k-points): from 10 s (bands at 10 k-points) to 27 s (bands at 50 k-points) on 16 vCPUs, summing to 51 s.", "Our DFT code, HSE06 single point with band energies (36 atoms, 36 k-points, bands at 4 k-points): 7.5 min on 32 vCPUs (Intel Xeon).", "Our DFT code, r²SCAN single point with band energies (36 atoms, 36 k-points, bands at 4 k-points): 29 s on 16 vCPUs (Intel Xeon).", "Our DFT code, r²SCAN DFPT Γ-point phonons, permittivity and Born charges with their ground state (36 atoms, 32 k-points, further k-points of its own for the field's response): 3.0 min on 16 vCPUs (AMD EPYC).", "pydefect, finite-size charge corrections, 14 runs: 2 to 3 s each on 4 vCPUs, summing to 37 s.", "Its runs, timed or not, include those on the perfect crystal, and the semilocal search for the defect's structures."]}}